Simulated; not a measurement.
{"film": "amorphous In–Ga–Zn oxide (In:Ga:Zn = 4:2:3)", "defect": "one added H", "method": "Plane-wave PAW DFT in VASP 6.6.1, with the potentials In_d, Ga_d_GW, Zn, O and H, at 450 eV, in a periodic amorphous cell of about 72 metal atoms, made self-consistent at the one k-point (¼, ¼, ¼). Each run begins with a rough one in PBEsol, which in a charged cell gives a BRMIX warning, as it starts from neutral atoms. Every run is a single point at a structure that r²SCAN relaxed in our DFT code, in a cell that a learned potential had quenched. A defect's structure is a minimum from a search about one site. It needn't be the lowest there, nor its charge the stable one. The cell has one defect for about 100 O, and a uniform background cancels any charge. Its O are matched to the perfect film's by the least movement, which also names any vacant site, and a distance from the defect is from the nearest of that site and its H. r²SCAN and LAK are meta-GGAs, and HSE06 is a screened hybrid. A shift is a core electron's binding energy, as XPS sees it, less its element's mean in the perfect cell. An initial-state shift has no hole, and is that of the depth of r²SCAN's 1s level, for the metals too. A shift with the hole comes from the cost in total energy of taking an electron from one atom's O 1s, In 3d, Ga 2p or Zn 2p shell and out of the cell, while the valence electrons relax, without spin, and the atoms and the other core electrons are held. That cost less the 1s level's depth is set against its mean over eight O, or two atoms of that metal, drawn at random from the perfect cell, and the difference is added to the initial-state shift. A defect's cell is aligned with the perfect one on the levels of the half of the atoms that lie furthest from the defect. The atoms described are any hydroxyl's O, the nearest metal to any H on metal and, where electrons are trapped, the nearby metal or pair of metals whose spheres gain most s electrons in r²SCAN. Beside an H, those must also match the metals that hold the electrons in our DFT code. If that leaves no O or no metal, the most changed one is added, which is that within 4 Å whose 1s level the defect moves most, up or down. In, Ga and Zn count as bonded to O within 2.65, 2.35 and 2.5 Å, and to H within 2.45, 2.2 and 2.25, and H to O within 1.3.", "film's_making": "The film is modelled by 6 cubic, periodic and stoichiometric cells of 168 atoms, with no surface and no hydrogen of their own. A learned potential cooled each from a melt, at 10 K/ps from 1,900 to 700 K, at no pressure. 2 more of this film's cells were dropped for beginning to crystallise. r²SCAN relaxed the cells to zero pressure, though a cube keeps a shear stress of about 1 GPa, and aged them: it put a vacancy (neutral, and +2) or a proton at each O, or a hydride beside each metal atom, relaxed, undid that and relaxed again, and kept any form that was over 0.04 eV lower with no O–O or metal–metal bond. A wider search can still find lower ones. A sputtered or ALD film isn't made so, and its structure may differ.", "known_errors": "An initial-state shift can have the wrong sign beside a defect: in our first 450 or so defects, r²SCAN's hole added 0.4 to 1.0 eV at a hydroxyl, and took 0.3 to 1.0 eV from a metal with trapped electrons, 0.2 ± 0.1 from a hydride's metal and 0.1 ± 0.2 from an O beside a vacancy. Beside a charged defect that was alone, with no free carriers, the shifts would be roughly 0.2 eV higher for each positive charge and lower for each negative one, which can be 100% of them, and that isn't added. The few drawn atoms leave the zero of the shifts with a hole unsure by about 0.04 eV, or 8% of a shift of 0.5 eV. In five defects' cells, a cutoff of 600 eV or four k-points moved r²SCAN's shifts by at most 0.01 eV, or 2% of their mean size. Between gases, such shifts were within about 5% of those of PySCF with all electrons, though each metal had only two or three gases. No larger cell was tried, and no second code has repeated a film.", "lab_check": "Against hydroxyls' measured O 1s shifts in eight crystalline hydroxides and oxyhydroxides, r²SCAN's were 14% (0.16 eV) off on average, mostly too small, which passes our bar of 25%. LAK's and HSE06's were 12% off. In amorphous InGaZnO₄, ZnGa₂O₄ and ZnAl₂O₄, seven separations of O 1s from a metal's line, less the same in that metal's own oxide, were 92% (0.23 eV) off in r²SCAN, which misses that bar, though the sources themselves scatter by 0.1 to 0.3 eV. The shifts of metal–metal bonds in GaSe and InSe had the right sign and were 33% too small, but are too few for a test. No shift at a vacancy or a hydride was checked.", "series": "XPS shifts: added H atoms in amorphous In–Ga–Zn oxide (In:Ga:Zn = 4:2:3)", "cell": {"name": "cell 1, site 87", "atoms_with_no_defect": "In32 Ga16 Zn24 O96", "side_Å": 12.83, "film's_density_g/cm³": 6.04}, "charge": "−1", "hydrogen_is": "a hydroxyl", "atoms_within_4_Å_of_the_defect_or_described_below,_by_their_numbers_in_this_cell,_xyz_in_Å": "H 168: 0.00 0.00 0.00; O 84: 0.64 -0.67 0.31; O 131: -0.71 1.47 -0.89; O 117: -1.22 -0.08 2.07; In 21: 1.29 -1.35 -1.57; In 16: 0.91 0.33 2.30; O 87: -2.71 -0.63 -0.36; Ga 47: -2.13 -1.46 1.27; O 134: 0.96 2.29 1.51; Ga 36: -2.58 1.16 -0.70; O 101: 2.38 0.67 -1.60; O 147: -0.67 -1.67 -2.33; In 23: 0.84 2.08 -2.20; In 17: -0.67 3.18 0.43; Zn 59: 3.37 0.58 0.13; O 154: 3.04 -0.18 1.84; O 163: -1.67 -3.12 0.51; O 73: -2.66 2.32 0.72; In 28: -1.64 -0.12 -3.28; O 77: 0.81 -3.55 -0.76; Zn 67: -1.03 -3.29 -1.45; Zn 63: -2.45 1.30 2.56; O 152: 0.17 0.85 -3.79; O 113: 1.27 3.70 -0.75; In 12: -0.93 3.00 4.02", "about_this_form": ["In r²SCAN this form's highest filled level lies over the conduction edge or within 0.3 eV of it, so in a larger cell the band may take its electrons.", "Its H is bonded as at charge +1, and metals nearby trap the two further electrons. Except in Ga-rich films with no In, such forms nearly always lie over their site's form at +1 in HSE06, even with the Fermi level at the conduction edge.", "The film doesn't go back once this defect is undone, so its changes include a lasting rearrangement."], "atoms": [{"line": "O 1s of atom 84", "is": "a hydroxyl's O", "neighbours_(and_how_many_O_each_metal_has)": "In at 2.11 Å (6 O), In at 2.24 Å (6 O); H at 0.983 Å", "from_the_defect_Å": 0.98, "in_the_perfect_film": "Ga at 1.87 Å (4 O), In at 2.22 Å (6 O), In at 2.32 Å (6 O)", "moved_from_there_Å": 0.73, "initial-state_shift_in_r²SCAN_eV": -0.06, "of_which_the_change_from_the_perfect_film_eV": 0.06, "shift_with_the_hole_eV": {"r²SCAN": 0.59, "LAK": 0.75, "HSE06": 0.59}}, {"line": "In 3d of atom 12", "is": "a metal with a share of the trapped electrons", "neighbours": "O at 2.16, 2.18, 2.25 and 2.38 Å; nearest metal Zn at 2.70 Å", "from_the_defect_Å": 5.1, "in_the_perfect_film": "O at 2.09, 2.12, 2.13, 2.14 and 2.29 Å; nearest metal Zn at 3.32 Å", "moved_from_there_Å": 0.23, "s_electrons_gained_in_r²SCAN": 0.18, "initial-state_shift_in_r²SCAN_eV": -0.07, "of_which_the_change_from_the_perfect_film_eV": -0.14, "shift_with_the_hole_eV": {"r²SCAN": -0.83, "LAK": -0.88, "HSE06": -0.94}}, {"line": "Zn 2p of atom 63", "is": "a metal with a share of the trapped electrons", "neighbours": "O at 1.91, 1.91 and 2.11 Å; nearest metal In at 2.70 Å", "from_the_defect_Å": 3.77, "in_the_perfect_film": "O at 1.89, 1.94, 2.01 and 2.06 Å; nearest metal Ga at 2.99 Å", "moved_from_there_Å": 0.59, "s_electrons_gained_in_r²SCAN": 0.06, "initial-state_shift_in_r²SCAN_eV": 0.37, "of_which_the_change_from_the_perfect_film_eV": 0.73, "shift_with_the_hole_eV": {"r²SCAN": -0.3, "LAK": -0.4, "HSE06": -0.42}}], "other_atoms_within_4_Å": {"columns": "the atom (and its neighbours), its distance from the defect in Å, its initial-state shift in r²SCAN, and the change in that from the perfect film, in eV", "rows": ["O 131 (In2Ga) 1.86 -0.28 0.34", "O 117 (InGaZn, was In3Zn) 2.40 -0.39 -0.32", "In 21 (6 O) 2.44 -0.21 -0.43", "In 16 (6 O) 2.50 -0.15 0.13", "O 87 (InGa2) 2.81 0.40 0.06", "Ga 47 (4 O) 2.88 -0.12 -0.02", "O 134 (In2Ga) 2.91 -0.02 0.42", "Ga 36 (4 O, was 5 O) 2.91 0.22 0.22", "O 101 (In2Zn2) 2.94 0.05 -0.02", "O 147 (In2Zn) 2.94 -0.39 0.03", "In 23 (6 O) 3.14 -0.54 0.24", "In 17 (6 O) 3.28 0.16 0.32", "Zn 59 (4 O) 3.42 0.34 0.15", "O 154 (In3Zn) 3.55 -0.06 0.01", "O 163 (In2GaZn) 3.57 0.27 0.15", "O 73 (InGaZn2) 3.60 0.07 0.21", "In 28 (5 O) 3.67 -0.01 0.07", "O 77 (In2Zn2) 3.72 -0.33 -0.06", "Zn 67 (4 O) 3.74 0.10 -0.10", "O 152 (In3Zn) 3.88 -0.21 0.12", "O 113 (In2Ga2, was InGa2) 3.98 0.20 0.59"]}, "initial-state_shifts_in_r²SCAN_of_the_cell's_95_O_other_than_a_hydroxyl's": {"mean_change_from_the_perfect_film_of_the_12_within_4_Å_eV": 0.13, "greatest_eV": {"here": 0.68, "at_the_same_sites_in_the_perfect_film": 0.69}, "number_over_+0.8_eV": {"here": 0, "at_the_same_sites_in_the_perfect_film": 0}}, "rough_addition_to_the_shifts_beside_the_defect_if_it_were_alone,_with_no_background_or_free_carriers,_as_a_point_charge_in_the_film's_calculated_static_permittivity_eV": -0.2, "mean_seconds_for_one_hole_on_16_vCPUs,_with_the_last_two_starting_from_r²SCAN's_orbitals": {"the start in PBEsol": 229, "r²SCAN": 350, "LAK": 496, "HSE06": 2612}, "run_times": ["r²SCAN ground state, with core levels and field gradients, in VASP, 2 runs (168 to 169 atoms): 425 to 506 s each on 16 vCPUs (Intel Xeon).", "single points with a core hole in r²SCAN, then LAK, then HSE06, in VASP, 3 runs (169 atoms): 3,444 to 3,928 s each on 16 vCPUs (AMD EPYC, Intel Xeon).", "LAK ground state, with core levels and field gradients, in VASP (169 atoms): 543 s on 16 vCPUs (AMD EPYC).", "HSE06 ground state, with core levels and field gradients, in VASP (169 atoms): 2,413 s on 16 vCPUs (AMD EPYC)."]}